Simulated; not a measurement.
{"formula": "C6H24F2N12O10P2", "space_group": "P1", "property": "effective masses", "method": {"name": "r²SCAN+rVV10 without spin–orbit coupling or phonons, as the bare bands' conductivity masses, averaged over each edge's carriers at 300 K", "program": "The DFT code and BoltzTraP2 26.3.1"}, "notes": ["A carrier's mass is the harmonic mean over directions.", "The distance to the next band is the least at one k-point, among the states within 0.1 eV of the edge.", "A density-of-states mass gives the effective density of states at 300 K, and can lie under the conductivity mass where a band isn't parabolic.", "Values are capped at 50 mₑ. A heavier mass is only rough, and the interpolation's noise can make it far too light.", "Coordinates of k are in the reciprocal axes of the conventional cell.", "The remaining notes are on the crystal's structure and ground state.", "In a crystal of molecules, the gap in r²SCAN+rVV10 was typically 35 to 45% narrower than by G₀W₀ in our tests."], "structure": {"cell": {"a": 6.689, "b": 8.329, "c": 9.143, "alpha": 101.96, "beta": 90.96, "gamma": 98.62}, "sites": [["C", "1a", 0, 0, 0], ["C", "1a", 0.0437, 0.8965, 0.3339], ["C", "1a", 0.1634, 0.1414, 0.6828], ["C", "1a", 0.2437, 0.8083, 0.9841], ["C", "1a", 0.4111, 0.9518, 0.6623], ["C", "1a", 0.7911, 0.0814, 0.3437], ["H", "1a", 0.0042, 0.3284, 0.6963], ["H", "1a", 0.0748, 0.2044, 0.3556], ["H", "1a", 0.097, 0.2446, 0.0266], ["H", "1a", 0.1264, 0.8325, 0.652], ["H", "1a", 0.1357, 0.5609, 0.9793], ["H", "1a", 0.2063, 0.7115, 0.3211], ["H", "1a", 0.2672, 0.391, 0.6936], ["H", "1a", 0.2866, 0.1123, 0.0267], ["H", "1a", 0.3226, 0.7073, 0.646], ["H", "1a", 0.3978, 0.6194, 0.9649], ["H", "1a", 0.4358, 0.4556, 0.4916], ["H", "1a", 0.4816, 0.2031, 0.6946], ["H", "1a", 0.4866, -0.0115, 0.3258], ["H", "1a", 0.5449, 0.2003, 0.3527], ["H", "1a", 0.6451, 0.824, 0.6413], ["H", "1a", 0.7203, 0.0354, 0.6718], ["H", "1a", 0.6919, 0.9172, 0.976], ["H", "1a", 0.7258, 0.832, 0.3248], ["H", "1a", 0.7724, 0.131, 1.0022], ["H", "1a", 0.8382, 0.4284, 0.0927], ["H", "1a", 0.8305, 0.3774, 0.9159], ["H", "1a", 0.8765, 0.324, 0.3468], ["H", "1a", 0.924, 0.7497, 0.9592], ["H", "1a", 0.9411, 0.6443, 0.3084], ["P", "1a", 0.5249, 0.51, 0.2786], ["P", "1a", 0.6738, 0.529, 0.7408], ["O", "1a", 0.0151, 0.0305, 0.6713], ["O", "1a", 0.1899, 0.0091, 0.3459], ["O", "1a", 0.3937, 0.9176, 0.996], ["O", "1a", 0.3993, 0.4041, 0.3794], ["O", "1a", 0.485, 0.5389, 0.6486], ["O", "1a", 0.497, 0.688, 0.3129], ["O", "1a", 0.6906, 0.638, 0.8949], ["O", "1a", 0.7109, 0.3524, 0.7336], ["O", "1a", 0.7377, 0.4726, 0.2682], ["O", "1a", 0.915, 0.3854, 0.0067], ["N", "1a", 0.0467, 0.8447, 0.9859], ["N", "1a", 0.0622, 0.7371, 0.3206], ["N", "1a", 0.1413, 0.1321, 0.0222], ["N", "1a", 0.1474, 0.302, 0.7], ["N", "1a", 0.255, 0.6468, 0.9649], ["N", "1a", 0.2738, 0.818, 0.6489], ["N", "1a", 0.3612, 0.107, 0.6819], ["N", "1a", 0.6056, 0.9382, 0.6563], ["N", "1a", 0.5952, 0.0899, 0.3413], ["N", "1a", 0.8061, 0.0154, 0.9943], ["N", "1a", 0.8447, 0.9285, 0.3324], ["N", "1a", 0.9264, 0.2173, 0.3576], ["F", "1a", 0.4151, 0.4232, 0.1223], ["F", "1a", 0.8555, 0.6092, 0.653]], "relaxed_in": "r²SCAN+rVV10", "starting_structure": "a measured one from the Crystallography Open Database"}, "values": {"electron_mass_mₑ": 14, "electron_masses_by_direction_mₑ": {"at 4° from a": 6.8, "at 5° from c": 18, "at 2° from the normal to the ac plane": "over 50"}, "electron_density_of_states_mass_mₑ": 10, "effective_density_of_conduction_states_at_300_K_per_cm3": 8.1e+20, "conduction_bottom_at": "zone-boundary point k = (0.5, 0, −0.5)", "distance_to_the_next_conduction_band_eV": 0.17, "hole_mass_mₑ": 14, "hole_masses_by_direction_mₑ": {"at 2° from [011]": 5.1, "at 21° from [1−11]": "over 50", "at 19° from [11−1]": "over 50"}, "hole_density_of_states_mass_mₑ": 13, "effective_density_of_valence_states_at_300_K_per_cm3": 1.1e+21, "valence_top_at": "Γ", "distance_to_the_next_valence_band_eV": 0.01}, "ground_state": {"method": "r²SCAN+rVV10", "program": "dft", "energy_above_hull_meV_per_atom": 30, "magnetic_order": "none"}, "notes_on_the_results": {"notes": ["Electrons, whose edge lies at the zone-boundary point k = (0.5, 0, −0.5): 6.85 mₑ at 4° from a, 18.2 at 5° from c and 76 at 2° from the normal to the ac plane, with a harmonic mean of 14.0. Their density-of-states mass, with all bands and valleys, is 10.1 mₑ. At the edge's own wavevector, the next band lies 0.22 eV higher. Among the states within 0.1 eV of the edge, that vertical distance falls to about 0.17 eV.", "Holes, whose edge lies at Γ: 5.14 mₑ at 2° from [011], 60 at 21° from [1−11] and 150 at 19° from [11−1], with a harmonic mean of 13.8. Their density-of-states mass, with all bands and valleys, is 12.7 mₑ. At the edge's own wavevector, the next band lies 0.12 eV lower. Among the states within 0.1 eV of the edge, that vertical distance falls to about 0.01 eV.", "The remaining notes are on the crystal's structure and ground state.", "Its volume ends 7% smaller and its cell's c ends 6% shorter than in the measured structure from which it began. The calculation leaves out thermal and zero-point expansion."], "on_the_method": {"known_error": "We have no test on crystals of molecules or on bands as narrow as its electrons' and holes', whose masses depend strongly on the functional, and whose real carriers often hop as small polarons."}}, "run_times": {"this_property": ["r²SCAN+rVV10 single point with band energies, 5 runs (56 atoms, 24 k-points): from 15 s (bands at 1 k-point) to 2.5 min (bands at 320 k-points) on 16 vCPUs, summing to 5.2 min.", "BoltzTraP2, band interpolation and Boltzmann transport (56 atoms, 10 bands, 324 irreducible k-points): 5 s on 4 vCPUs (AMD EPYC).", "Together these used 84 vCPU-minutes."]}}